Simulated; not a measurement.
{"material": "P6₃/mmc Be(0001) on Fddd TiSi₂(001)", "family": "joints between two conductors", "design": {"substrate": "TiSi2", "film": "Be", "fit": 1}, "method": "One abrupt interface between two stoichiometric slabs in vacuum, at 0 K, with the film strained to the substrate. Indices are on the axes of each space group's standard setting. Each crystal was relaxed beforehand in r²SCAN+rVV10 in VASP. The learned potential PET-MAD ranked its faces and endings, and with D3 chose the arrangement, and but for magnetic metals and some other magnets set the film's thinning and inner displacements and each slab's far face, which DFT holds as they are. r²SCAN+rVV10 in our DFT code (PAW, 480 eV, dipole correction) relaxed up to 6 Å on each side of the interface, and the same atoms of each slab alone, for up to three pairs of endings. The values are those of the pair with the highest work of separation less the cost of its two cuts, which is the potential's less what the bare slabs gain in DFT.", "check_against_measurements": {"summary": "The works were compared with published values for 30 pairs. The 6 pairs of solid elements, whose values rest on estimated surface energies, were 0.27 J/m² off (root mean square), but the 24 of a metal on a carbide, nitride or boride, mostly measured as liquid drops and then raised by 28% (the median by which the solid metals' calculated surface energies exceed their liquids' measured surface tensions), were 1.3 J/m² too high on average, and their differences hardly beat predicting none (1.15 against 1.26 J/m²). The work functions of 41 faces, nearly all of elements, were 0.31 eV off, and 0.11 eV too low on average. Works between other compounds, and the distance, are unchecked. About a fifth of the library was added after this comparison: most of its magnets, ordered alloys and semimetals, every crystal of over 24 atoms, and those with Pr, Nd or a noble gas.", "properties": {"work of separation": {"bar": "missed, with an error in a change of 1.18 J/m², against a bar of 0.45 and 1.44 for predicting no change", "least_change_taken_as_resolved": "1.45 J/m²"}, "contact potential": {"bar": "missed, with an error in a change of 0.41 eV, against a bar of 0.30 and 0.82 for predicting no change", "least_change_taken_as_resolved": "0.45 eV"}}}, "warnings": ["Nothing tests how far the two crystals would react in time, or whether this interface could be grown. Other faces, endings or oxygen contents can give very different values."], "substrate": {"formula": "TiSi2", "space_group": "Fddd", "lattice_lengths_A": [4.777, 8.226, 8.508], "face": "(001)", "cells_in_the_ending": 1, "outer_planes_before_relaxing": "TiSi₂, TiSi₂ at 2.1 Å", "on_the_relaxed_bare_face": "each element's outermost atom lies at a depth of 0.0 Å for Si and 0.0 Å for Ti", "bare_work_function_eV": 3.72}, "film": {"formula": "Be", "space_group": "P6_3/mmc", "lattice_lengths_A": [2.261, 2.261, 3.574], "face": "(0001)", "cells_in_the_ending": 1, "outer_planes_before_relaxing": "Be, Be at 1.8 Å", "note": "The lattice lengths are the unstrained crystal's, and the bare levels the strained film's.", "bare_work_function_eV": 5.41}, "fit": "13 cells of Be(0001) on 3 of TiSi₂(001), with [2-750] along [010], in 58.9 Å² and 132 atoms; the film is strained by +1.5% and +0.9% in the plane and +0.1% along its normal", "values": {"work_of_separation_J_per_m2": 2.8, "shortest_distance_across_A": 2.2, "contact_potential_eV": 1.68}, "standard_errors": {}, "definitions": {"work_of_separation_J_per_m2": "The energy to part the interface into two relaxed slabs, with the film still strained.", "shortest_distance_across_A": "The shortest distance between an atom of the substrate and one of the film.", "contact_potential_eV": "The film's work function less the substrate's, on the bare faces that join."}, "search": ["the learned potential PET-MAD, with D3's dispersion, relaxed 32 placings, and has a work of separation of 3.01 J/m² for this one", "TiSi₂ ends, before relaxing and in one cell of its face, in TiSi₂, TiSi₂ at 2.1 Å", "Be ends, before relaxing and in one cell of its face, in Be, Be at 1.8 Å"], "other_endings": [], "bonding": "shortest distance across 2.20 Å (Be–Si, the film's atom first); contacts within 1.17 times their covalent radii and 0.7 Å of both atoms' shortest: Be–Si 10.2 per nm² at 2.20–2.29 Å, Be–Ti 22.1 per nm² at 2.26–2.96 Å", "structure": {"cell_A": [[7.114, 4.131, 0.0], [-7.156, 4.131, 0.0], [0.0, 0.0, 35.84]], "symbols": "Ti Si Si Ti Si Si Ti Si Si Ti Si Si Ti Si Si Ti Si Si Ti Si Si Ti Si Si Ti Si Si Ti Si Si Ti Si Si Ti Si Si Ti Si Si Ti Si Si Ti Si Si Ti Si Si Ti Si Si Ti Si Si Be Be Be Be Be Be Be Be Be Be Be Be Be Be Be Be Be Be Be Be Be Be Be Be Be Be Be Be Be Be Be Be Be Be Be Be Be Be Be Be Be Be Be Be Be Be Be Be Be Be Be Be Be Be Be Be Be Be Be Be Be Be Be Be Be Be Be Be Be Be Be Be Be Be Be Be Be Be", "substrate_atoms": 54, "positions_from_the_learned_potential_A": [[2.35, 4.13, 7.12], [-0.02, 5.62, 7.14], [2.33, 6.77, 7.15], [-0.02, 4.13, 9.23], [-0.06, 6.88, 9.25], [2.38, 5.51, 9.25], [1.16, 6.2, 11.36], [-3.56, 3.47, 11.36], [-1.24, 4.79, 11.36], [3.54, 6.2, 13.45], [1.12, 4.79, 13.47], [-5.94, 3.47, 13.45], [2.38, 4.16, 15.6], [0.0, 5.51, 15.6], [2.27, 6.86, 15.52], [-4.76, 4.13, 17.58], [-0.19, 6.93, 17.7], [2.33, 5.66, 17.71], [-2.4, 4.13, 7.12], [2.38, 1.49, 7.14], [-2.42, 6.77, 7.15], [-4.78, 4.13, 9.23], [2.33, 2.75, 9.25], [-2.38, 5.51, 9.25], [3.56, 2.07, 11.36], [5.95, 3.47, 11.36], [-6.0, 4.79, 11.36], [-1.21, 6.19, 13.46], [-3.62, 4.79, 13.46], [3.58, 3.47, 13.47], [-2.42, 4.1, 15.6], [2.4, 1.41, 15.53], [-2.44, 6.85, 15.55], [4.72, 4.14, 17.61], [2.51, 2.72, 17.7], [-2.52, 5.49, 17.71], [7.11, 4.13, 7.12], [-2.38, 1.49, 7.14], [-0.02, 2.64, 7.15], [4.73, 4.13, 9.23], [-2.42, 2.75, 9.25], [0.02, 1.38, 9.25], [-1.2, 2.07, 11.36], [1.19, 3.47, 11.36], [3.52, 4.79, 11.36], [1.17, 2.07, 13.46], [5.89, 4.79, 13.46], [-1.17, 3.47, 13.47], [0.0, 0.0, 15.58], [-2.31, 1.41, 15.54], [-0.05, 2.75, 15.61], [-0.02, 4.13, 17.79], [-2.46, 2.62, 17.74], [0.19, 1.36, 17.71], [-4.76, 4.12, 28.72], [-4.39, 2.85, 26.89], [-4.76, 4.12, 25.11], [-4.39, 2.85, 23.33], [-4.76, 4.12, 21.57], [-4.31, 2.9, 19.72], [1.81, 6.02, 28.72], [2.19, 4.76, 26.89], [1.81, 6.02, 25.11], [2.19, 4.76, 23.33], [1.84, 6.02, 21.51], [2.17, 4.58, 19.74], [0.16, 7.61, 28.72], [0.53, 6.35, 26.89], [0.16, 7.61, 25.11], [0.54, 6.36, 23.32], [0.16, 7.6, 21.51], [0.73, 6.22, 19.6], [1.27, 3.8, 28.72], [1.65, 2.53, 26.89], [1.28, 3.8, 25.11], [1.66, 2.52, 23.32], [1.3, 3.79, 21.63], [1.46, 2.48, 19.67], [-0.38, 5.39, 28.72], [-0.01, 4.12, 26.89], [-0.38, 5.39, 25.11], [-0.0, 4.12, 23.37], [-0.38, 5.42, 21.61], [0.01, 4.12, 20.07], [-2.04, 6.98, 28.72], [-1.66, 5.71, 26.89], [-2.03, 6.98, 25.11], [-1.67, 5.71, 23.33], [-2.02, 6.98, 21.55], [-1.47, 5.79, 19.68], [0.74, 1.58, 28.72], [-6.05, 4.44, 26.89], [0.74, 1.58, 25.11], [-6.04, 4.44, 23.33], [0.71, 1.56, 21.52], [-6.03, 4.39, 19.75], [-0.92, 3.16, 28.72], [-0.54, 1.9, 26.89], [-0.92, 3.16, 25.11], [-0.54, 1.89, 23.32], [-0.93, 3.16, 21.62], [-0.73, 2.01, 19.65], [-2.57, 4.75, 28.72], [-2.2, 3.49, 26.89], [-2.57, 4.75, 25.11], [-2.21, 3.49, 23.33], [-2.57, 4.78, 21.53], [-2.15, 3.67, 19.73], [2.93, 2.21, 28.72], [-3.85, 5.07, 26.89], [2.93, 2.21, 25.11], [-3.85, 5.07, 23.33], [2.92, 2.22, 21.51], [-3.88, 5.11, 19.74], [-1.46, 0.94, 28.72], [6.03, 3.8, 26.89], [-1.45, 0.94, 25.11], [6.04, 3.8, 23.33], [-1.46, 0.94, 21.55], [6.02, 3.87, 19.76], [-3.11, 2.53, 28.72], [4.38, 5.39, 26.89], [-3.11, 2.53, 25.11], [4.38, 5.4, 23.33], [-3.09, 2.54, 21.52], [4.32, 5.34, 19.78], [3.47, 4.44, 28.72], [3.84, 3.17, 26.89], [3.47, 4.44, 25.11], [3.84, 3.16, 23.33], [3.47, 4.43, 21.57], [3.89, 3.16, 19.77]], "relaxed_positions_A": [[2.35, 4.13, 7.12], [-0.02, 5.62, 7.14], [2.33, 6.77, 7.15], [-0.02, 4.13, 9.23], [-0.06, 6.88, 9.25], [2.38, 5.51, 9.25], [1.16, 6.2, 11.36], [-3.56, 3.47, 11.36], [-1.24, 4.79, 11.36], [3.54, 6.19, 13.46], [1.12, 4.79, 13.5], [-5.95, 3.46, 13.46], [2.37, 4.15, 15.66], [-0.0, 5.52, 15.65], [2.27, 6.88, 15.55], [-4.77, 4.13, 17.64], [-0.17, 6.94, 17.75], [2.36, 5.66, 17.78], [-2.4, 4.13, 7.12], [2.38, 1.49, 7.14], [-2.42, 6.77, 7.15], [-4.78, 4.13, 9.23], [2.33, 2.75, 9.25], [-2.38, 5.51, 9.25], [3.56, 2.07, 11.36], [5.95, 3.47, 11.36], [-6.0, 4.79, 11.36], [-1.22, 6.19, 13.47], [-3.61, 4.79, 13.48], [3.57, 3.47, 13.48], [-2.42, 4.1, 15.66], [2.41, 1.42, 15.56], [-2.45, 6.85, 15.59], [4.71, 4.13, 17.69], [2.53, 2.71, 17.76], [-2.54, 5.49, 17.77], [7.11, 4.13, 7.12], [-2.38, 1.49, 7.14], [-0.02, 2.64, 7.15], [4.73, 4.13, 9.23], [-2.42, 2.75, 9.25], [0.02, 1.38, 9.25], [-1.2, 2.07, 11.36], [1.19, 3.47, 11.36], [3.52, 4.79, 11.36], [1.17, 2.08, 13.47], [5.9, 4.8, 13.47], [-1.17, 3.47, 13.49], [0.0, 0.01, 15.61], [-2.31, 1.39, 15.58], [-0.06, 2.75, 15.65], [-0.02, 4.13, 17.86], [-2.5, 2.63, 17.82], [0.17, 1.37, 17.76], [-4.76, 4.12, 28.82], [-4.38, 2.85, 27.0], [-4.76, 4.12, 25.21], [-4.38, 2.86, 23.41], [-4.76, 4.11, 21.65], [-4.28, 2.93, 19.78], [1.82, 6.02, 28.82], [2.19, 4.75, 27.0], [1.82, 6.02, 25.21], [2.19, 4.77, 23.43], [1.83, 6.01, 21.59], [2.18, 4.56, 19.79], [0.16, 7.61, 28.82], [0.54, 6.34, 27.0], [0.17, 7.61, 25.21], [0.55, 6.35, 23.4], [0.16, 7.6, 21.59], [0.75, 6.25, 19.63], [1.28, 3.8, 28.82], [1.66, 2.53, 27.0], [1.28, 3.8, 25.21], [1.66, 2.53, 23.41], [1.3, 3.79, 21.71], [1.48, 2.46, 19.73], [-0.37, 5.39, 28.82], [0.0, 4.12, 27.0], [-0.37, 5.39, 25.21], [0.0, 4.13, 23.47], [-0.39, 5.41, 21.69], [0.02, 4.13, 20.13], [-2.03, 6.98, 28.82], [-1.65, 5.71, 27.0], [-2.03, 6.98, 25.21], [-1.66, 5.71, 23.42], [-2.03, 6.99, 21.62], [-1.47, 5.82, 19.72], [0.74, 1.57, 28.82], [-6.04, 4.44, 27.0], [0.74, 1.57, 25.21], [-6.03, 4.44, 23.42], [0.72, 1.54, 21.59], [-6.02, 4.38, 19.82], [-0.91, 3.16, 28.82], [-0.54, 1.89, 27.0], [-0.91, 3.16, 25.21], [-0.53, 1.89, 23.41], [-0.92, 3.15, 21.69], [-0.74, 1.99, 19.68], [-2.57, 4.75, 28.82], [-2.19, 3.48, 27.0], [-2.56, 4.75, 25.21], [-2.19, 3.49, 23.42], [-2.57, 4.77, 21.62], [-2.12, 3.69, 19.79], [2.94, 2.21, 28.82], [-3.85, 5.07, 27.0], [2.94, 2.21, 25.21], [-3.86, 5.08, 23.42], [2.92, 2.21, 21.59], [-3.89, 5.1, 19.81], [-1.45, 0.94, 28.82], [6.04, 3.8, 27.0], [-1.45, 0.94, 25.21], [6.04, 3.81, 23.42], [-1.46, 0.94, 21.63], [6.03, 3.87, 19.83], [-3.1, 2.53, 28.82], [4.38, 5.39, 27.0], [-3.1, 2.53, 25.21], [4.39, 5.4, 23.42], [-3.09, 2.54, 21.59], [4.31, 5.34, 19.84], [3.47, 4.43, 28.82], [3.85, 3.16, 27.0], [3.47, 4.43, 25.21], [3.85, 3.17, 23.42], [3.47, 4.42, 21.65], [3.88, 3.15, 19.83]], "largest_force_eV_per_A": 0.022}, "run_times": ["structure search with the learned potential PET-MAD and D3 (132 atoms): 173 s on 16 vCPUs (Intel Xeon).", "r²SCAN+rVV10 relaxation of a slab in our DFT code, 3 runs (54 to 132 atoms): 23 to 111 s each on 16 vCPUs (AMD EPYC, Intel Xeon).", "r²SCAN+rVV10 single point of a slab in our DFT code, 3 runs (54 to 132 atoms): 23 to 147 s each on 16 vCPUs (AMD EPYC, Intel Xeon)."]}